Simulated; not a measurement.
{"formula": "Rb2NaNp3O12", "space_group": "R-3m", "property": "Mössbauer parameters", "of": {"nucleus": "237Np"}, "method": {"name": "r²SCAN", "program": "dft", "known_error": "In our tests its isomer shifts missed 6 measured ones by 6 mm/s on average, of a range of 92."}, "notes": ["The parameters are for atoms at rest. They are calculated with harder PAW data than usual. Velocities are for the γ ray of 59.54 keV. The coupling is eQVzz, for the ground level's tabulated quadrupole moment Q of +3886 mb (Stone, IAEA, INDC(NDS)-0833, 2021).", "The isomer shift is against NpAl₂, from the density at the nucleus by a straight line that is fitted to the measured shifts of 6 sites. So few sites, of which only one is in a metal, make the known error itself unsure. The one of Np(VI) was missed by 16 mm/s when it was left out of the fit. We haven't compared this nucleus's calculated couplings with measured ones.", "Spin–orbit coupling is left out, which can move the gradients at and beside Np. In our tests it moved some heavy elements' by next to nothing, and Bi's in Bi₂Se₃ by over half.", "The remaining notes are on the crystal's structure and ground state.", "Where empty 5f levels set the gap, that in r²SCAN can be far narrower than a hybrid functional's, and we haven't tested it against measurement.", "With spin–orbit coupling a gap in r²SCAN is usually too narrow, so it needn't be nearer the real one than the gap without."], "values": {"sites": {"Np": {"isomer_shift_mm_per_s": -80, "quadrupole_coupling_mm_per_s": 214.57, "Vzz_1e21_V_per_m2": 110, "asymmetry": 0.26, "Vzz_axis": "towards a neighbouring O"}}}, "structure": {"cell": {"a": 8.028, "c": 17.417}, "sites": [["Rb", "6c", 0, 0, 0.3817], ["Na", "3a", 0, 0, 0], ["Np", "9d", 0.5, 0, 0.5], ["O", "18h", 0.1279, 0.8721, 0.1763], ["O", "18h", 0.1529, 0.8471, 0.9372]], "relaxed_in": "r²SCAN", "starting_structure": "a calculated one from the Alexandria database"}, "ground_state": {"method": "r²SCAN", "program": "dft", "energy_above_hull_meV_per_atom": 66, "magnetic_order": "none"}, "run_times": {"this_property": ["r²SCAN single point with electric field gradients (18 atoms, 5×5×5 k-mesh, 800 eV cutoff): 3.3 min on 4 vCPUs (Intel Xeon)."]}}